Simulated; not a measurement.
{"formula": "Hf2RhIrAs2", "space_group": "Pm", "property": "spin–orbit splittings at the band edges", "method": {"name": "r²SCAN with spin–orbit coupling", "program": "dft", "known_error": "In our tests on 11 semiconductors with no atom heavier than tellurium, r²SCAN's split-off energies were typically 5% under the measured ones (in Carrier and Wei, arXiv:cond-mat/0403409), while its gaps are usually too narrow, and its spin splittings have had only one test against measurement (Sakano et al., arXiv:1205.3005)."}, "notes": ["The bands, and so the gap, were made self-consistent with spin–orbit coupling, with no atom moved.", "Coordinates of k are in the reciprocal axes of the conventional cell.", "The remaining notes are on the crystal's structure and ground state.", "The ground state's band edges weren't searched for again with spin–orbit coupling, so its gap with that may be too wide. The ground state's two gaps alone don't show whether spin–orbit coupling has inverted the bands."], "caution": "Some of these results are doubtful; see the notes after them.", "values": {"r²SCAN_gap_without_the_coupling_eV": 0.24, "r²SCAN_gap_with_the_coupling_eV": 0.16, "valence_top_at": "near k = (0.04, 0, −0.04)", "conduction_bottom_at": "Γ", "valence_spin_splitting_meV": 18, "conduction_spin_splitting_meV": 0, "conduction_spin_splitting_coefficient_α_eV_Å": "under 0.05"}, "structure": {"cell": {"a": 7.436, "b": 4.293, "c": 14.236, "beta": 100.03}, "sites": [["Hf", "1a", 0, 0, 0], ["Hf", "1a", 0.2478, 0, 0.7499], ["Hf", "1a", 0.4981, 0, 0.5008], ["Hf", "1a", 0.7495, 0, 0.2484], ["Hf", "1b", 0.0023, 0.5, 0.5011], ["Hf", "1b", 0.2491, 0.5, 0.2484], ["Hf", "1b", 0.5, 0.5, 0.0011], ["Hf", "1b", 0.7522, 0.5, 0.7512], ["Rh", "1a", 0.1869, 0, 0.5631], ["Rh", "1a", 0.6876, 0, 0.0611], ["Rh", "1a", 0.9374, 0, 0.8135], ["Rh", "1b", 0.1862, 0.5, 0.0614], ["Ir", "1a", 0.4377, 0, 0.3128], ["Ir", "1b", 0.438, 0.5, 0.8132], ["Ir", "1b", 0.6882, 0.5, 0.5628], ["Ir", "1b", 0.9372, 0.5, 0.3131], ["As", "1a", 0.125, 0, 0.3754], ["As", "1a", 0.3744, 0, 0.124], ["As", "1a", 0.6254, 0, 0.8753], ["As", "1a", 0.8756, 0, 0.6258], ["As", "1b", 0.1244, 0.5, 0.8752], ["As", "1b", 0.3746, 0.5, 0.6255], ["As", "1b", 0.6249, 0.5, 0.3752], ["As", "1b", 0.8745, 0.5, 0.1241]], "relaxed_in": "r²SCAN", "starting_structure": "a calculated one from the Open Quantum Materials Database"}, "ground_state": {"method": "r²SCAN", "program": "dft", "energy_above_hull_meV_per_atom": 0, "magnetic_order": "none"}, "notes_on_the_results": {"notes": ["In so narrow a gap the coupling may have inverted the bands, which this calculation doesn't check.", "Without the coupling, the valence edge at Γ has three levels within 4.5 meV. With it, the second pair of levels there lies 1.4 meV lower than the first, and the third 295 meV lower. The closest fit to one threefold level has a split-off energy of 294 meV. That doesn't count as a value, since without the coupling another level lies 390 meV lower, and the coupling here may be strong enough to mingle the two.", "Without the coupling, the conduction edge isn't a threefold level that lies clear of the other bands, so it gets no split-off energy.", "Spins at the valence edge: the band's two branches lie 18 meV apart. The edge lies 0.037 Å⁻¹ from Γ, where time reversal makes them meet, and 2.0 meV higher than the band there. At Γ the level is fourfold, or nearly, so no one linear coefficient describes it. In the directions that were tried, a step of 0.004 Å⁻¹ parts the two levels nearest the gap as an α of up to 0.28 eV Å would, which doesn't count.", "Spins at the conduction edge: the band's two branches lie within 1 meV of each other. Near Γ they have no splitting that is linear in k, or one with a coefficient under 0.05 eV Å. The fit gives about 0.033, which is too small to be resolved here.", "The remaining notes are on the crystal's structure and ground state.", "In r²SCAN, a gap as narrow as this crystal's is often half the real one, or less."]}, "run_times": {"this_property": ["r²SCAN+SOC single point with band energies (24 atoms, 40 k-points, with a search for the band edges over many further k-points): 10 min on 16 vCPUs (Intel Xeon)."]}}